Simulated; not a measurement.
{"molecule": "Hf(EtCp)", "what": "How (ethylcyclopentadienyl)hafnium ionises, takes up an electron and breaks into ions, in the gas", "formula": "C7H9Hf", "ligands": {"EtCp": "ethylcyclopentadienyl"}, "about": "Each species is calculated as one molecule in vacuum, in its lowest form found. Molecules are chosen to fill series, and some have never been made.", "series": ["The ions of M(EtCp), in the gas", "The ions of HfX, in the gas", "The ions of Hf(EtCp)(NMe2)ₙ, in the gas", "Ions by the loss of EtCp from M(EtCp), in the gas", "Ions by the loss of X from HfX, in the gas", "Ions by the loss of EtCp from Hf(EtCp)(NMe2)ₙ, in the gas"], "method": {"program": "PySCF 2.15.1, with density fitting. Our own code converges most of its orbitals, by direct minimisation, moves the atoms, and does some of its sums in a faster order.", "structures": "Relaxed in ωB97X-D3(BJ) and def2-TZVP (def2-SVP on C and H past 12 atoms), with core potentials beyond Kr, and with diffuse s and p functions for an anion. Differences of its forces gave the harmonic vibrations. Hirshfeld's charges and spins rest on spherical, spin-restricted Hartree–Fock atoms in their ground configurations, with fractional fillings.", "search": "A neutral's shapes, conformers and spins were searched with the learned potential OrbMol-v2, and then with DFT. Each ion was relaxed in its likely spins, first in def2-SVP, from the neutral's structure, from forms that the potential proposed and, with up to 8 atoms, from stretched and bent ones. It's the lowest form that any start reached, even if its bonds changed. Other isomers weren't searched for, and may lie lower.", "energies": "Differences of single points on those structures, with all electrons and scalar relativity (X2C), in x2c-TZVPPall with diffuse s, p and d functions (on H, x2c-TZVPall with a diffuse s). Each electronic state is the lowest found in ωB97X-D3(BJ), and the other methods start from it. Open shells are unrestricted, and so is a singlet where that was found to lower it. The main method is ωB97M-V, whose VV10 term is added after convergence, and B2GP-PLYP is a double hybrid. Each species has the spin that is lowest in ωB97M-V, unless all three other functionals put another lower. PBE0, and r²SCAN more so, tend to spread a hole or an extra electron too widely, which makes such ions too stable. An anion counts only if it holds its electron, in ωB97M-V and at its own structure, since the energy of one that doesn't depends on the basis.", "CCSD(T)": "On BHandHLYP's determinant of the same state, in x2c-QZVPPall with diffuse s to f functions (on H, x2c-TZVPPall with diffuse s and p). The empty orbitals are cut to the natural ones with fillings over about 10⁻⁴, and MP2 adds the rest. The valence is correlated, with the outer core of groups 1 to 12 and the filled d shell of groups 13 and 14. It isn't extrapolated to a complete basis.", "shared_terms": "Every method's value includes the same spin–orbit shift, from two-component X2C with Boettger's screening, in a split-valence basis, with 30% exact and 70% non-collinear Slater exchange, whose spin part is scaled where a transition metal's spin would otherwise change. In tests that scaling itself lowered a state by up to 0.14 eV (2% of an ionisation energy), and which states had it isn't recorded. The shift can also miss much of a degenerate level's lowering, which matters most in small radicals of heavy metals. Adiabatic values and thresholds are for 0 K, with the same unscaled zero-point energies. Vertical ones have none. An affinity is positive where the anion lies below the neutral.", "neutrals_whose_search_was_refined_in_PBE0-D3(BJ)_in_dft": ["EtCp"]}, "checks_against_measurements": ["On 24 measured vertical ionisation energies of transition metals' compounds (d⁰ and d¹⁰ halides and oxides, metallocenes and two carbonyls), ωB97M-V is off by a mean of 0.22 eV (2.3%), which passes the limit of 5% that was set beforehand, as do its trends. It had no case like this one, so this counts as unchecked.", "On 23 measured adiabatic ionisation energies of transition metals' compounds (small oxides, carbonyls, Cp compounds and three monofluorides), ωB97M-V is off by a mean of 0.22 eV (2.9%), which passes the limit of 5% that was set beforehand, as do its trends. It had no case like this one, so this counts as unchecked.", "On 36 measured adiabatic electron affinities of transition metals' compounds (mostly oxides and carbonyls, with only two halides), ωB97M-V is off by a mean of 0.20 eV (9.8%), which passes the limit of 12% that was set beforehand, as do its trends. It had no case like this one, so this counts as unchecked.", "On 14 measured vertical detachment energies (two thirds of them of metal halides' closed-shell anions), ωB97M-V is off by a mean of 0.13 eV (2.7%), but that is too few to judge. It gave no value for 1 more. Its mean signed error is -2.0%, and its largest is 0.22 eV. Its differences between related molecules are 17% off, and 5 of the 5 that are clearly not zero have the right sign. The other methods' mean errors are PBE0-D3(BJ) 11.1% on 14, r²SCAN-D4 15.0% on 14, B2GP-PLYP-D3(BJ) 5.4% on 14, CCSD(T) 1.2% on 14.", "On 16 measured thresholds of dissociative ionisation (of halomethanes, three hydrides and three carbonyls), ωB97M-V is off by a mean of 0.25 eV (2.1%), which passes the limit of 3% that was set beforehand, as do its trends. It had no case like this one, so this counts as unchecked.", "Vertical affinities and the other thresholds have no check of their own."], "check_of_the_search": "120 of these molecules, of up to 25 atoms, were drawn at random and calculated again from other starts, with twice the search. Of 63 main-group ones, 59 kept their ionisation energies and adiabatic affinity within 0.05 eV (about 0.5% of an ionisation energy), and in 1 a value changed by over 0.2 eV or only one search found the ion. Of 57 with a transition metal, 54 kept their ionisation energies and adiabatic affinity within 0.05 eV (about 0.5% of an ionisation energy), and in none a value changed by over 0.2 eV or only one search found the ion.", "check_in_a_second_code": "Psi4 1.11 repeated ωB97M-V's single points for 56 small molecules drawn at random, from its own first guess and with no search for the electronic state. Of 99 adiabatic ionisation energies and affinities, 88 agree within 0.02 eV (about 0.2% of an ionisation energy, or 1% of an affinity), and 9 differ by over 0.1 eV. In 8 of those Psi4's total energies are the higher, as they would be if it stopped in a higher state. The median difference is 0.3 meV. ", "doubts": ["One determinant may give only part of the spin–orbit lowering of the free Hf, so thresholds that produce it may be too high.", "One determinant may give only part of the spin–orbit lowering of the free Hf⁺, so thresholds that produce it may be too high.", "Some of these results are doubtful; see the notes after them."], "ionisation": {"vertical_ionisation_energy": {"eV": {"ωB97M-V": 5.88, "PBE0-D3(BJ)": 5.82, "r²SCAN-D4": 5.81, "B2GP-PLYP-D3(BJ)": 5.82, "CCSD(T)": 6.06}, "agreement": "They agree on its sign, and span 0.25 eV (4% of ωB97M-V's).", "of_which_eV": {"spin–orbit": 0.09}}, "adiabatic_ionisation_energy": {"eV": {"ωB97M-V": 5.83, "PBE0-D3(BJ)": 5.75, "r²SCAN-D4": 5.75, "B2GP-PLYP-D3(BJ)": 5.78, "CCSD(T)": 6.03}, "agreement": "They agree on its sign, and span 0.28 eV (5% of ωB97M-V's).", "of_which_eV": {"zero-point": 0.02, "spin–orbit": 0.06}}, "the_ion's_relaxation_from_the_neutral's_structure_in_ωB97M-V_eV": -0.04, "the_orbital_that_is_emptied_in_ωB97M-V": {"percent_on": {"Hf 5d": 70, "Hf 6s": 14, "C 2p": 8, "beyond the free atoms' filled and partly filled shells": 7}, "rms_radius_Å": 1.7, "note": "One of the two states is a broken-symmetry singlet, which can make this orbital too local.", "without_that_electron_it_is_a": "singlet"}}, "attachment": {"vertical_electron_affinity": {"eV": {"ωB97M-V": 0.11, "PBE0-D3(BJ)": 0.34, "r²SCAN-D4": 0.39, "B2GP-PLYP-D3(BJ)": 0.15, "CCSD(T)": 0.26}, "agreement": "They agree on its sign, and span 0.28 eV (255% of ωB97M-V's).", "of_which_eV": {"spin–orbit": -0.06}}, "adiabatic_electron_affinity": {"eV": {"ωB97M-V": 0.22, "PBE0-D3(BJ)": 0.48, "r²SCAN-D4": 0.53, "B2GP-PLYP-D3(BJ)": 0.3, "CCSD(T)": 0.4}, "agreement": "They agree on its sign, and span 0.31 eV (141% of ωB97M-V's).", "of_which_eV": {"zero-point": 0.07, "spin–orbit": -0.06}}, "anion's_vertical_detachment_energy": {"eV": {"ωB97M-V": 0.21, "PBE0-D3(BJ)": 0.46, "r²SCAN-D4": 0.5, "B2GP-PLYP-D3(BJ)": 0.28, "CCSD(T)": 0.37}, "agreement": "They agree on its sign, and span 0.29 eV (138% of ωB97M-V's).", "of_which_eV": {"spin–orbit": -0.11}}, "the_ion's_relaxation_from_the_neutral's_structure_in_ωB97M-V_eV": -0.04, "the_extra_electron's_orbital_in_the_relaxed_anion_in_ωB97M-V": {"percent_on": {"Hf 5d": 78, "C 2p": 16, "beyond the free atoms' filled and partly filled shells": 4}, "rms_radius_Å": 1.9, "without_that_electron_it_is_a": "doublet"}}, "breaking": {"a_threshold_is": "The least energy that an electron has to bring, for two parts at rest in their lowest forms. An ion can appear later than that, since no barrier or rate of breaking is calculated, and attachment happens only at the molecule's resonances, which aren't calculated either. A negative threshold means that the step gives out energy. To break a bond into neutrals or an ion pair, an electron usually has to excite the molecule first, which can take several eV more than the energy given. Only the breaks that are listed were calculated, and another, such as one within a ligand or the loss of H2 or HX, may need less.", "breaks": [{"parts": [{"species": "Hf", "name": "hafnium atom", "spins": {"Hf": "triplet", "Hf⁺": "doublet"}, "in_ωB97M-V_eV": {"adiabatic ionisation energy": 6.46}, "notes": ["No form of Hf⁻ was found that holds its electron and lies less than 1 eV above Hf, in ωB97X-D3(BJ) and without zero-point energy."]}, {"species": "EtCp", "name": "ethylcyclopentadienyl radical", "spins": {"EtCp": "doublet", "EtCp⁺": "triplet", "EtCp⁻": "singlet"}, "in_ωB97M-V_eV": {"adiabatic ionisation energy": 7.92, "adiabatic electron affinity": 1.67}}], "thresholds": [{"bond dissociation energy at 0 K": "Hf(EtCp) → Hf + EtCp", "eV": {"ωB97M-V": 4.16, "PBE0-D3(BJ)": 4.22, "r²SCAN-D4": 4.2, "B2GP-PLYP-D3(BJ)": 4.29, "CCSD(T)": 4.35}, "agreement": "They agree on its sign, and span 0.19 eV (5% of ωB97M-V's).", "of_which_eV": {"zero-point": -0.11, "spin–orbit": 0.0}}, {"dissociative ionisation": "e⁻ + Hf(EtCp) → Hf⁺ + EtCp + 2 e⁻", "eV": {"ωB97M-V": 10.61, "PBE0-D3(BJ)": 10.8, "r²SCAN-D4": 10.75, "B2GP-PLYP-D3(BJ)": 10.78, "CCSD(T)": 10.78}, "agreement": "They agree on its sign, and span 0.19 eV (2% of ωB97M-V's).", "of_which_eV": {"zero-point": -0.11, "spin–orbit": -0.18}, "dissociation_energy_of_Hf(EtCp)⁺_into_these_in_ωB97M-V_eV": 4.79}, {"dissociative ionisation": "e⁻ + Hf(EtCp) → Hf + EtCp⁺ + 2 e⁻", "eV": {"ωB97M-V": 12.08, "PBE0-D3(BJ)": 12.04, "r²SCAN-D4": 11.96, "B2GP-PLYP-D3(BJ)": 12.09, "CCSD(T)": 12.36}, "agreement": "They agree on its sign, and span 0.40 eV (3% of ωB97M-V's).", "of_which_eV": {"zero-point": -0.08, "spin–orbit": 0.0}, "dissociation_energy_of_Hf(EtCp)⁺_into_these_in_ωB97M-V_eV": 6.25}, {"dissociative attachment": "e⁻ + Hf(EtCp) → Hf + EtCp⁻", "eV": {"ωB97M-V": 2.49, "PBE0-D3(BJ)": 2.61, "r²SCAN-D4": 2.63, "B2GP-PLYP-D3(BJ)": 2.55, "CCSD(T)": 2.62}, "agreement": "They agree on its sign, and span 0.14 eV (6% of ωB97M-V's).", "of_which_eV": {"zero-point": -0.13, "spin–orbit": 0.0}, "dissociation_energy_of_Hf(EtCp)⁻_into_these_in_ωB97M-V_eV": 2.72}, {"ion pair": "e⁻ + Hf(EtCp) → Hf⁺ + EtCp⁻ + e⁻", "eV": {"ωB97M-V": 8.95, "PBE0-D3(BJ)": 9.19, "r²SCAN-D4": 9.17, "B2GP-PLYP-D3(BJ)": 9.05, "CCSD(T)": 9.06}, "agreement": "They agree on its sign, and span 0.24 eV (3% of ωB97M-V's).", "of_which_eV": {"zero-point": -0.13, "spin–orbit": -0.18}}]}], "notes": ["In ωB97M-V the lowest dissociative ionisation here is e⁻ + Hf(EtCp) → Hf⁺ + EtCp + 2 e⁻, at 10.61 eV. It's the lowest in the other methods too."]}, "structures": [{"species": "Hf(EtCp)", "spin": "doublet", "⟨S²⟩_in_ωB97M-V": 0.8, "spins_relaxed": ["doublet", "quartet"], "starts_relaxed": {"by the learned potential": 66, "by DFT": 4}, "in_ωB97X-D3(BJ)": {"parts": [{"part": "Hf", "count": 1, "Hirshfeld_charge_e": 0.09, "Hirshfeld_spin": 0.82}, {"part": "EtCp", "count": 1, "distances_Å": {"Hf–C": [2.413, 2.434, 2.451, 2.5, 2.529]}, "Hirshfeld_charge_e": -0.09, "Hirshfeld_spin": 0.18}], "zero_point_energy_eV": 3.833, "atoms_Å": "Hf 0.000 0.000 0.000; C 2.428 0.593 0.048; C 1.833 1.537 -0.819; C 2.084 1.705 -2.296; C 2.971 0.627 -2.913; C 0.895 2.281 -0.057; C 0.930 1.814 1.291; C 1.879 0.755 1.350; H 3.166 -0.156 -0.240; H 1.110 1.734 -2.817; H 2.537 2.699 -2.455; H 3.973 0.622 -2.456; H 3.098 0.798 -3.993; H 2.531 -0.374 -2.779; H 0.270 3.088 -0.442; H 0.355 2.214 2.125; H 2.155 0.184 2.236"}}, {"species": "Hf(EtCp)⁺", "spin": "singlet", "⟨S²⟩_in_ωB97M-V": 0.59, "spins_relaxed": ["singlet", "triplet"], "electronic_energies_of_other_low_spins_over_this_one_eV": {"triplet": {"ωB97M-V": 0.13, "PBE0-D3(BJ)": -0.04, "r²SCAN-D4": -0.08, "B2GP-PLYP-D3(BJ)": 0.04}}, "starts_relaxed": {"by the learned potential": 36, "by DFT": 6}, "in_ωB97X-D3(BJ)": {"parts": [{"part": "Hf", "count": 1, "Hirshfeld_charge_e": 0.73, "Hirshfeld_spin": 0.0}, {"part": "EtCp", "count": 1, "distances_Å": {"Hf–C": [2.395, 2.397, 2.405, 2.417, 2.447]}, "Hirshfeld_charge_e": 0.27, "Hirshfeld_spin": 0.0}], "zero_point_energy_eV": 3.849, "atoms_Å": "Hf 0.000 0.000 0.000; C 2.309 0.704 0.125; C 1.675 1.612 -0.765; C 1.963 1.798 -2.232; C 2.726 0.647 -2.883; C 0.684 2.306 -0.016; C 0.729 1.853 1.332; C 1.734 0.855 1.418; H 3.101 0.003 -0.140; H 1.014 1.987 -2.761; H 2.542 2.733 -2.329; H 3.722 0.515 -2.434; H 2.873 0.844 -3.954; H 2.182 -0.309 -2.794; H 0.012 3.068 -0.415; H 0.100 2.207 2.150; H 2.020 0.304 2.315"}}, {"species": "Hf(EtCp)⁻", "spin": "triplet", "⟨S²⟩_in_ωB97M-V": 2.06, "spins_relaxed": ["singlet", "triplet", "quintet"], "electronic_energies_of_other_low_spins_over_this_one_eV": {"singlet": {"ωB97M-V": 0.12, "PBE0-D3(BJ)": 0.27, "r²SCAN-D4": 0.32, "B2GP-PLYP-D3(BJ)": 0.03}}, "starts_relaxed": {"by the learned potential": 54, "by DFT": 6}, "in_ωB97X-D3(BJ)": {"parts": [{"part": "Hf", "count": 1, "Hirshfeld_charge_e": -0.37, "Hirshfeld_spin": 1.39}, {"part": "EtCp", "count": 1, "distances_Å": {"Hf–C": [2.426, 2.427, 2.43, 2.432, 2.436]}, "Hirshfeld_charge_e": -0.63, "Hirshfeld_spin": 0.61}], "zero_point_energy_eV": 3.765, "atoms_Å": "Hf 0.000 0.000 0.000; C 2.286 0.812 0.167; C 1.597 1.662 -0.756; C 1.943 1.910 -2.202; C 2.623 0.730 -2.898; C 0.582 2.356 -0.022; C 0.635 1.931 1.343; C 1.685 0.970 1.458; H 3.124 0.156 -0.067; H 1.016 2.169 -2.743; H 2.601 2.800 -2.275; H 3.588 0.489 -2.423; H 2.819 0.953 -3.961; H 1.988 -0.168 -2.839; H -0.107 3.091 -0.441; H -0.009 2.279 2.150; H 1.984 0.451 2.369"}}], "notes_on_the_results": {"doubts": ["In the reference determinant of CCSD(T), Hf(EtCp) is a mixture of spins (⟨S²⟩ is 0.96, against 0.75 for a pure doublet), which makes CCSD(T) and B2GP-PLYP-D3(BJ) less sure.", "The methods disagree on the spin of Hf(EtCp)⁺: the triplet is lower in PBE0-D3(BJ) and r²SCAN-D4, by up to 0.08 eV. The relaxed Hf(EtCp)⁺ is taken as the singlet in every method.", "In ωB97M-V, Hf(EtCp)⁺ is a mixture of spins (⟨S²⟩ is 0.59, against 0.00 for a pure singlet), and no energy is corrected for that.", "The singlet of Hf(EtCp)⁻ lies too close to its triplet to be sure of its spin.", "In the reference determinant of CCSD(T), Hf(EtCp)⁻ is a mixture of spins (⟨S²⟩ is 2.22, against 2.00 for a pure triplet), which makes CCSD(T) and B2GP-PLYP-D3(BJ) less sure.", "In ωB97M-V, Hf⁺ is a mixture of spins (⟨S²⟩ is 0.91, against 0.75 for a pure doublet), and no energy is corrected for that.", "The methods disagree on the spin of EtCp⁺: the singlet is lower in ωB97M-V, by up to 0.08 eV. The relaxed EtCp⁺ is taken as the triplet in every method.", "In ωB97M-V, Hf(EtCp)⁺ at the neutral's structure is a mixture of spins (⟨S²⟩ is 0.55, against 0.00 for a pure singlet), and no energy is corrected for that.", "In the reference determinant of CCSD(T), Hf(EtCp)⁻ at the neutral's structure is a mixture of spins (⟨S²⟩ is 2.20, against 2.00 for a pure triplet), which makes CCSD(T) and B2GP-PLYP-D3(BJ) less sure.", "In the reference determinant of CCSD(T), Hf(EtCp) at the anion's structure is a mixture of spins (⟨S²⟩ is 0.98, against 0.75 for a pure doublet), which makes CCSD(T) and B2GP-PLYP-D3(BJ) less sure."]}, "run_times": ["search over shapes, conformers and spins, with the learned potential OrbMol-v2 (17 atoms): 101 s on 4 vCPUs (AMD EPYC).", "ωB97X-D3(BJ) relaxations of a neutral species, with its vibrations, and its single points in four functionals and with spin–orbit coupling, and its ions at that structure, its Hartree–Fock orbitals and its dipole in small fields, in PySCF, 2 runs (16 to 17 atoms): 939 to 2,899 s each on 8 vCPUs (AMD EPYC).", "CCSD(T) in a quadruple-zeta basis, in PySCF, 6 runs (17 atoms): 5,502 to 15,594 s each on 32 vCPUs (AMD EPYC, Intel Xeon).", "search over the ions' shapes, conformers and spins, with the learned potential OrbMol-v2, 2 runs (16 to 17 atoms): 90 to 136 s each on 4 vCPUs (AMD EPYC).", "ωB97X-D3(BJ) relaxations of a cation, with its vibrations, and its single points in four functionals and with spin–orbit coupling, in PySCF, 2 runs (16 to 17 atoms): 622 to 1,614 s each on 8 vCPUs (AMD EPYC).", "ωB97X-D3(BJ) relaxations of an anion, with its vibrations, and its single points in four functionals and with spin–orbit coupling, in PySCF, 2 runs (16 to 17 atoms): 391 to 1,902 s each on 8 vCPUs (AMD EPYC, Intel Xeon).", "ωB97X-D3(BJ) relaxations of a neutral species, with its vibrations, and its single points in four functionals and with spin–orbit coupling, and its ions at that structure, its Hartree–Fock orbitals and its dipole in small fields, in PySCF (1 atoms): 173 s on 4 vCPUs (AMD EPYC).", "CCSD(T) in a quadruple-zeta basis, in PySCF, 2 runs (1 atoms): 49 to 58 s each on 4 vCPUs (AMD EPYC).", "ωB97X-D3(BJ) relaxations of a cation, with its vibrations, and its single points in four functionals and with spin–orbit coupling, in PySCF (1 atoms): 96 s on 4 vCPUs (AMD EPYC).", "ωB97X-D3(BJ) relaxations of an anion, in PySCF (1 atoms): 20 s on 4 vCPUs (AMD EPYC).", "CCSD(T) in a quadruple-zeta basis, in PySCF, 6 runs (16 atoms): 254 to 2,076 s each on 16 vCPUs (AMD EPYC, Intel Xeon).", "a repeat of two charges' ωB97M-V single points, for the orbital between them, in PySCF (17 atoms): 235 s on 8 vCPUs (AMD EPYC)."]}